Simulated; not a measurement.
{"formula": "Pb3O4", "space_group": "Pbam", "property": "effective masses", "method": {"name": "r²SCAN without spin–orbit coupling or phonons, as the bare bands' conductivity masses, averaged over each edge's carriers at 300 K", "program": "The DFT code and BoltzTraP2 26.3.1", "known_error": "In our tests against HSE06 with spin–orbit coupling, r²SCAN's mean masses were 8% off for the electrons of 12 semiconductors and 13% off for the holes of nine, which were mostly too light."}, "notes": ["A carrier's mass is the harmonic mean over directions.", "The distance to the next band is the least at one k-point, among the states within 0.1 eV of the edge.", "Spin–orbit coupling on its heavy atoms can change the masses markedly.", "Coordinates of k are in the reciprocal axes of the conventional cell.", "The remaining notes are on the crystal's structure and ground state.", "The gap in r²SCAN is typically 20 to 30% too narrow, by our tests."], "caution": "The crystal's structure or ground state is in some doubt; see the notes after the results.", "structure": {"cell": {"a": 6.952, "b": 9.948, "c": 3.449}, "sites": [["Pb", "2a", 0, 0, 0], ["Pb", "4h", 0.0071, 0.3099, 0.5], ["O", "4g", 0.1495, 0.1906, 0], ["O", "4h", 0.1559, 0.9078, 0.5]], "relaxed_in": "r²SCAN", "starting_structure": "a calculated one from the Materials Project"}, "values": {"electron_mass_mₑ": 0.62, "electron_masses_by_direction_mₑ": {"along c": 0.56, "along b": 0.57, "along a": 0.79}, "electron_density_of_states_mass_mₑ": 0.96, "effective_density_of_conduction_states_at_300_K_per_cm3": 2.4e+19, "conduction_bottom_at": "zone-boundary point k = (0.5, 0, 0)", "distance_to_the_next_conduction_band_eV": 0.0, "hole_mass_mₑ": 0.58, "hole_masses_by_direction_mₑ": {"along a": 0.45, "along c": 0.53, "along b": 0.91}, "hole_density_of_states_mass_mₑ": 0.58, "effective_density_of_valence_states_at_300_K_per_cm3": 1.1e+19, "valence_top_at": "zone-boundary point k = (0, 0, 0.5)", "distance_to_the_next_valence_band_eV": 0.59}, "ground_state": {"method": "r²SCAN", "program": "dft", "energy_above_hull_meV_per_atom": 35, "magnetic_order": "none"}, "notes_on_the_results": {"notes": ["Two bands meet at the conduction bottom.", "The remaining notes are on the crystal's structure and ground state.", "The crystal lies 35 meV per atom above another structure of this formula, a measured one (COD 9012124) in space group P4_2/mbc."]}, "run_times": {"this_property": ["r²SCAN single point with band energies, 3 runs (14 atoms, 40 k-points): from 9 s (bands at 1 k-point) to 22 s (bands at 50 k-points) on 4 vCPUs, summing to 53 s.", "r²SCAN single point with band energies, 4 runs (14 atoms, 40 k-points): from 15 s (bands at 186 k-points) to 22 s (bands at 320 k-points) on 16 vCPUs, summing to 73 s.", "BoltzTraP2, band interpolation and Boltzmann transport (14 atoms, 4 bands, 481 irreducible k-points): 11 s on 4 vCPUs (Intel Xeon).", "Together these used 24 vCPU-minutes."]}}